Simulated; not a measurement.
{"series": "X–H → H in one of that atom's back bonds, in a cell of charge −1 (X is the site's own atom), at the dangling bond that H123 leaves in a stack of SiO₂ on Si(110), and in stacks of the same bonding, by the channel's share of Ge", "what_changes": "the channel's share of Ge", "about": "These values are gathered from the members' own records, and the series may have further members that aren't given here. A pair of members is compared in the methods that have both. The methods disagree on it if two put it in opposite orders, each by more than any stated margin, and it's otherwise too close to tell if one is within that margin. Signs are counted likewise. A percentage is null where the mean size is within the margin. Agreement between methods doesn't show that they're right.", "quantities": [{"quantity": "the top's height over the separated reactants, with the site neutral, any molecule in the gas and any carrier at the band edge of the material that each member names, in eV", "methods_and_checks": [{"for": ["0%: a dangling bond on Si, backed by two O and one Si, with Si"], "about": "Plane-wave PAW DFT, with waves that fade out about a cutoff of 510 eV and end at 561, the one k-point (¼, ¼, ¼) and 0.01 eV of Gaussian smearing. A learned potential proposed each route, and r²SCAN and HSE06 each relaxed its ends and its elastic band, unless a member's note says otherwise. The other hybrids are single points on HSE06's path, and the other functionals on r²SCAN's. Each member has its own lowest route, so the partner atoms can differ, as well as what the series changes. A route has a start and an end. Each is this route's own local minimum, with the reactants or the products side by side, and their lowest form can lie well under it. Against 10 measured activation energies of H₂'s reaction with dangling bonds and of the H's loss, with zero-point terms, HSE06 was 0.35 eV off on average (16% of their size). That missed our marks, but beat predicting no change between like cases. The others' mean misses were: HISS 0.36 eV (17%), r²SCAN 0.39 eV (18%). At the Si and Ge of a channel, its barriers counted from H₂ in the gas were on average 0.33 eV too low (21%), and its energies to free an H atom 0.48 eV too high (18%). Some of the measured barriers count from H₂ dissolved in the oxide, which could move that first error by 0.1 eV (6%) either way. Those are all in Si, SiGe, SiC or SiO₂, and no other material's, passivant's or step's energy was checked. For SiO₂ on Si(110), the HSE06 barrier for holes from Si into amorphous SiO₂, as a mean over its interfaces, is 0.91 eV (20%) under the median of 4 laboratories' measurements. For SiO₂ on Si(110), the HSE06 barrier for electrons from the valence edge of Si into amorphous SiO₂, as a mean over its interfaces, is 0.33 eV (8%) under the median of 2 laboratories' measurements."}, {"for": ["25%: a dangling bond on Si, backed by two O and one Si, with Si₀.₇₅Ge₀.₂₅"], "about": "Plane-wave PAW DFT, with waves that fade out about a cutoff of 510 eV and end at 561, the one k-point (¼, ¼, ¼) and 0.01 eV of Gaussian smearing. A learned potential proposed each route, and r²SCAN and HSE06 each relaxed its ends and its elastic band, unless a member's note says otherwise. The other hybrids are single points on HSE06's path, and the other functionals on r²SCAN's. Each member has its own lowest route, so the partner atoms can differ, as well as what the series changes. A route has a start and an end. Each is this route's own local minimum, with the reactants or the products side by side, and their lowest form can lie well under it. Against 10 measured activation energies of H₂'s reaction with dangling bonds and of the H's loss, with zero-point terms, HSE06 was 0.35 eV off on average (16% of their size). That missed our marks, but beat predicting no change between like cases. The others' mean misses were: HISS 0.36 eV (17%), r²SCAN 0.39 eV (18%). At the Si and Ge of a channel, its barriers counted from H₂ in the gas were on average 0.33 eV too low (21%), and its energies to free an H atom 0.48 eV too high (18%). Some of the measured barriers count from H₂ dissolved in the oxide, which could move that first error by 0.1 eV (6%) either way. Those are all in Si, SiGe, SiC or SiO₂, and no other material's, passivant's or step's energy was checked."}], "members": [{"member": "0%: a dangling bond on Si, backed by two O and one Si, with Si", "note": "In HSE06 and r²SCAN H232 ends on Si113 alone, and not midway in a bond.", "HSE06": 2.93, "HISS": 3.11, "r²SCAN": 2.86}, {"member": "25%: a dangling bond on Si, backed by two O and one Si, with Si₀.₇₅Ge₀.₂₅", "note": "In HSE06 and r²SCAN H232 ends on Si113 alone, and not midway in a bond. In r²SCAN the program warned that an end may lie above its minimum, which would make the barrier from it too low. In r²SCAN another route's start, with the reactants placed otherwise, lies 2.01 eV under this one's, so the barrier from there is that much higher.", "HSE06": 2.86, "HISS": 3.04, "r²SCAN": 2.79}], "agreement": {"margin": 0.05, "all methods": {"on_each_member's_sign": {"agree": 2, "disagree": 0}, "on_each_pair's_order": {"agree": 1, "disagree": 0}}, "HISS against HSE06": {"on_each_member's_sign": {"agree": 2, "disagree": 0}, "on_each_pair's_order": {"agree": 1, "disagree": 0}, "mean_difference": 0.18, "mean_absolute_difference_as_percent_of_the_mean_size": 6.2, "mean_absolute_difference_in_changes_between_members_as_percent_of_their_mean_size": 0.0}, "r²SCAN against HSE06": {"on_each_member's_sign": {"agree": 2, "disagree": 0}, "on_each_pair's_order": {"agree": 1, "disagree": 0}, "mean_difference": -0.07, "mean_absolute_difference_as_percent_of_the_mean_size": 2.4, "mean_absolute_difference_in_changes_between_members_as_percent_of_their_mean_size": 0.0}}}]}